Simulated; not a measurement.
{"formula": "Fe2CoSn3", "space_group": "Cmmm", "property": "optical response and colour of a metal", "method": {"name": "r²SCAN", "program": "dft", "known_error": "In our tests on 21 metals, its reflectance near 633 nm missed the measured one by 4 percentage points in the median, but by 19 to 28 in copper, TiN and AuAl₂, and in an earlier test by 38 in VN."}, "notes": ["The spectrum is that of independent particles, without local fields or spin–orbit coupling. The free electrons' damping isn't calculated, but taken as 0.1 eV. The transitions between bands are smeared by 0.1 eV, and their lifetimes, which would smooth peaks and dips, are left out.", "A reflectance is a flat surface's at normal incidence, and the colour is that of its mirror reflection in daylight. They and ε are means over polarisations. The film is free-standing and has that mean ε, and the sunlight is AM1.5G. The sphere is far smaller than the wavelength, and a value for a range is a mean over photon energy.", "These are the figures of the magnetic order that is given, and can change much with that order. The plasma energy and colour can be far off if the moments are false.", "The lowest plasmon is taken as the first energy at which ε₁ rises through zero with an ε₂ under 2, or under 5 if that zero is sharp. The strongest peak of energy loss can lie far higher. Over 8 eV ε₁ often grazes zero, so the plasmon can be many eV wide, and another zero could have counted. Its energy hasn't been tested against measurement.", "The remaining notes are on the crystal's structure and ground state.", "r²SCAN puts the magnetic metals Cr, Fe and Co too low in energy beside many of their compounds, so one that has been made can seem unstable, most of all where that element is among its competing phases. r²SCAN puts grey tin, the reference for Sn, about 0.1 eV per atom too far below white tin, the metal (against the real difference in Mehl et al., arXiv:2010.07168). So a metal's formation energy can be about 0.1 eV too high for each Sn atom, as our fit to measured intermetallics also finds, with a wide scatter. That changes its energy above the hull only where elemental Sn is a competing phase.", "r²SCAN can give a metal moments that are too large, or that the real one lacks, and can choose the wrong order."], "structure": {"cell": {"a": 5.29, "b": 9.184, "c": 4.507}, "sites": [["Fe", "4e", 0.25, 0.25, 0], ["Co", "2a", 0, 0, 0], ["Sn", "2b", 0.5, 0, 0], ["Sn", "4j", 0, 0.1674, 0.5]], "relaxed_in": "r²SCAN", "starting_structure": "a calculated one from the Open Quantum Materials Database"}, "values": {"unscreened_plasma_energy_of_free_electrons_eV": 5.21, "least_unscreened_plasma_energy_over_polarisations_eV": 4.78, "polarisation_of_plasmon_and_onset": "along c", "lowest_plasmon_eV": 15.58, "interband_onset_eV": null, "reflectance_percent": {"450 nm": 49, "550 nm": 52, "633 nm": 56, "650 nm": 58}, "permittivity_at_633_nm": {"ε1": -5.1, "ε2": 13}, "interband_ε2": {"0.5 eV": 56, "0.75 eV": 38, "1 eV": 38, "1.25 eV": 31, "1.5 eV": 20, "2 eV": 13, "3 eV": 10, "5 eV": 13}, "plasmonic_quality_−ε1/ε2_at_633_nm": 0.38, "colour_CIELAB": {"L*": 77, "a*": 1, "b*": 3, "C*": 3}, "sunlight_absorbed_by_an_opaque_piece_percent": 38, "daylight_through_a_10_nm_film_percent": 32, "width_of_hyperbolic_range_eV": 0.0, "absorption_of_a_small_sphere_in_water_um2_per_um3": {"400 to 700 nm": 20, "700 to 1350 nm": 5.2}, "mean_interband_ε2_from_800_to_2500_nm": 35}, "ground_state": {"method": "r²SCAN", "program": "dft", "energy_above_hull_meV_per_atom": 167, "magnetic_order": "ferromagnetic"}, "notes_on_the_results": {"notes": ["The free electrons' plasma energy is 5.21 eV (5.1 along a, 4.8 along b and 5.7 along c). The plasmon is given for light polarised along c, where the crystal conducts best. That polarisation's ε₁ first rises through zero at 3.47 eV, but with an ε₂ of 6.5 that is too damped to count as a plasmon. The lowest zero that is sharp, or has little loss, is the plasmon at 15.58 eV.", "Up to 8 eV, the mean ε₂ of the transitions between bands has a local peak of 13 at 5.0 eV. For light polarised along c, the ε₂ of the transitions between bands is already over 1 at 0.3 eV, the lowest energy that is looked at, so no onset is given. A clear window, in which it stays under 1 just above the plasmon, is looked for only where the plasmon lies under 5 eV.", "At 633 nm, by axis, ε is −1.9 + 11i along a, −3.1 + 15i along b and −10 + 14i along c. Depending on the polarisation, it reflects 48% along a, 53% along b and 66% along c, a contrast of 18 points.", "The absorption of a small sphere of it in water has no strong, clear peak between 0.5 and 5 eV. The sphere's plasmon needs ε₁ near −3.5 and a small ε₂.", "From 2.04 eV to 3.47 eV, ε₁ is negative for one polarisation and positive for another, and that is the widest of several such stretches. But to count as hyperbolic it has to be larger in size than ε₂ in both, and no such range is 0.05 eV wide. Within that stretch it comes nearest at 3.29 eV, where ε is 2.1 + 11i along a, 2.0 + 10i along b and −1.4 + 6.9i along c."]}, "run_times": {"this_property": ["r²SCAN single point with independent-particle optics (6 atoms, 768 k-points, 48 empty bands, spin-polarised): 52 min on 4 vCPUs (AMD EPYC)."]}}